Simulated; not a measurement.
{"formula": "BiSbF8", "space_group": "P2_1/m", "property": "spin–orbit splittings at the band edges", "method": {"name": "r²SCAN with spin–orbit coupling", "program": "dft", "known_error": "In our tests on 11 semiconductors with no atom heavier than tellurium, r²SCAN's split-off energies were typically 5% under the measured ones (in Carrier and Wei, arXiv:cond-mat/0403409), while its gaps are usually too narrow, and its spin splittings have had only one test against measurement (Sakano et al., arXiv:1205.3005)."}, "notes": ["The bands, and so the gap, were made self-consistent with spin–orbit coupling, with no atom moved.", "The crystal has an inversion, which with time reversal keeps every level twofold, so no band's spins are split.", "Coordinates of k are in the reciprocal axes of the conventional cell.", "The remaining notes are on the crystal's structure and ground state.", "Without spin–orbit coupling, the gap in r²SCAN+rVV10 of a compound of Pb, Bi or Po can be far wider than the real one, as it is in PbTe and Bi₂Te₃.", "With spin–orbit coupling a gap in r²SCAN+rVV10 is usually too narrow, so it needn't be nearer the real one than the gap without."], "caution": "The crystal's structure or ground state is in some doubt; see the notes after the results.", "values": {"r²SCAN_gap_without_the_coupling_eV": 4.29, "r²SCAN_gap_with_the_coupling_eV": 4.07, "valence_top_at": "Γ", "conduction_bottom_at": "zone-boundary point k = (0, 0, 0.5)", "valence_spin_splitting_meV": 0, "valence_spin_splitting_coefficient_α_eV_Å": 0, "conduction_spin_splitting_meV": 0, "conduction_spin_splitting_coefficient_α_eV_Å": 0}, "structure": {"cell": {"a": 6.265, "b": 6.631, "c": 7.128, "beta": 105.08}, "sites": [["Bi", "2e", 0.0764, 0.25, 0.4198], ["Sb", "2e", 0.6902, 0.25, 0.8118], ["F", "2e", -0.0454, 0.25, 0.7208], ["F", "2e", 0.446, 0.25, -0.0863], ["F", "2e", 0.506, 0.25, 0.5545], ["F", "2e", 0.8831, 0.25, 0.0679], ["F", "4f", 0.1954, 0.5309, 0.6088], ["F", "4f", 0.2868, 0.4659, 0.1986]], "relaxed_in": "r²SCAN+rVV10", "starting_structure": "a guess, made by putting other elements into another crystal's structure, and relaxing or resizing it with learned potentials"}, "ground_state": {"method": "r²SCAN+rVV10", "program": "dft", "energy_above_hull_meV_per_atom": 0, "magnetic_order": "none"}, "notes_on_the_results": {"notes": ["Without the coupling, neither edge is a threefold level that lies clear of the other bands, so no split-off energy is given.", "The remaining notes are on the crystal's structure and ground state.", "The crystal's relaxation moved far from the starting structure.", "An estimate puts this formula's other structure higher. It rests on a stored DFT result in the DFT code's r²SCAN+D4, shifted by a fit to the scale of the DFT code's r²SCAN+rVV10. Only the shift depends on a structure that a learned potential relaxed."]}, "run_times": {"this_property": ["r²SCAN single point (20 atoms, 36 k-points): 14 s on 4 vCPUs (AMD EPYC).", "r²SCAN single point (20 atoms, 150 k-points): 10 s on 16 vCPUs (AMD EPYC).", "r²SCAN single point with band energies (20 atoms, 36 k-points, bands at 99 k-points): 13 s on 16 vCPUs (AMD EPYC).", "r²SCAN single point with band energies (20 atoms, 36 k-points, bands at 21 k-points): 19 s on 4 vCPUs (AMD EPYC).", "r²SCAN+SOC single point with band energies (20 atoms, 36 k-points, with a search for the band edges over many further k-points): 23 s on 16 vCPUs (AMD EPYC).", "Together these used 14 vCPU-minutes."]}}